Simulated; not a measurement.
{"formula": "YGaCl", "space_group": "P-3m1", "property": "band gap", "method": {"name": "HSE06, without phonons or spin–orbit coupling", "program": "dft", "known_error": "In our tests HSE06 closed several narrow gaps, of up to 0.3 eV, and an optical one of 0.75 eV. A zero can also be false where the real crystal has a lower symmetry."}, "notes": ["The calculation keeps the crystal's symmetry, so it could miss a gap that needs orbitals or charges to order, or atoms to pair."], "structure": {"cell": {"a": 4.043, "c": 10.108}, "sites": [["Y", "2c", 0, 0, 0.2043], ["Ga", "2d", "1/3", "2/3", 0.0342], ["Cl", "2d", "1/3", "2/3", 0.6405]], "relaxed_in": "r²SCAN+rVV10", "starting_structure": "a calculated one, made by putting other elements into a structure from the Materials Project or the Crystallography Open Database and relaxing it with the learned potential PET-OMat"}, "values": {"band_gap_eV": 0.0}, "ground_state": {"method": "r²SCAN+rVV10", "program": "dft", "energy_above_hull_meV_per_atom": 0, "band_gap_eV": 0.0, "magnetic_order": "none"}, "notes_on_the_results": {"notes": ["The valence and conduction bands overlap, by at least 0.06 eV."]}, "run_times": {"this_property": ["HSE06 single point with band energies (6 atoms, 144 k-points, bands at 3 k-points): 27 s on 16 vCPUs (Intel Xeon)."]}}